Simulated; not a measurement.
{"formula": "CsLiCN2", "space_group": "P2/c", "property": "doping limits", "method": {"name": "r²SCAN supercells of the charged native defects, at one k-point, corrected for their size, and set against HSE06's band edges", "program": "VASP 6.6.1, with our DFT code for the band edges and the permittivity, and pydefect 0.10.1 for the correction", "known_error": "Where two crystals' limits differed by 0.75 eV or more, the one with the lower value had reached the higher measured carrier density in 26 of 26 p-type pairs, mostly against three oxides, and 36 of 47 n-type ones, and in wide gaps the limits can be too hopeful by 0.7 eV or more."}, "notes": ["A limit is the Fermi level at which the first of these native defects costs nothing, and says nothing of whether a dopant dissolves or is shallow.", "The remaining notes are on the crystal's structure and ground state.", "The gap in r²SCAN is typically 20 to 30% too narrow, by our tests."], "caution": "Some of these results are doubtful; see the notes after them.", "structure": {"cell": {"a": 6.224, "b": 4.709, "c": 5.969, "beta": 112.86}, "sites": [["Cs", "2e", 0, 0.2414, 0.25], ["Li", "2f", 0.5, 0.9938, 0.25], ["C", "2b", 0.5, 0.5, 0], ["N", "4g", 0.377, 0.2849, 0.9515]], "relaxed_in": "r²SCAN", "starting_structure": "a calculated one from the Alexandria database"}, "values": {"host_band_gap_eV": 4.01, "p_type_limit_above_valence_band_eV": null, "n_type_limit_below_conduction_band_eV": 1.09, "growth_for_these_limits": "the best for each doping"}, "ground_state": {"method": "r²SCAN", "program": "our DFT code", "energy_above_hull_meV_per_atom": 51, "magnetic_order": "none"}, "notes_on_the_results": {"notes": ["The limits are from vacancies of Cs, Li, C and N; the vacancy of a whole CN₂ ion; interstitial Cs, Li, C and N; the antisites N on Cs, N on Li, N on C, Cs on N, Li on N and C on N. Net charges are in brackets, with any spin. With its electrons paired, each is taken at its usual charges, or, if it has none, at growing charges of both signs, up to one that is too great for it, and beyond 4 only as far as its ions' full charges lead. Unpaired electrons are tried where one of those states has a level for them. A listed state needn't be the defect's stable one anywhere in the gap, and at a high charge may include carriers that the host traps beside it. No molecular ion was calculated as an interstitial. The supercell has 60 atoms, and its images lie 10.2 Å apart. There, at one mean-value k-point, away from Γ, VASP relaxed 82 defect structures with PBEsol, and then, with r²SCAN, each defect's best at each charge that it held. A relaxation stops, often at its first step in the second functional, once it is predicted to gain under 4 meV more in the first or 8 meV in the second, and that gain is counted. One that runs out of steps may have up to 50 meV left. The size correction (after Kumagai and Oba) uses a static permittivity of 9 to 49 by axis.", "Aligned by the mean electrostatic potential, HSE06's valence-band top lies 0.50 eV below r²SCAN's, and its conduction-band bottom 0.13 eV above r²SCAN's, whose gap is 3.38 eV with the supercell's settings. The chemical potentials are bounded by the crystal's competing phases, calculated in our DFT code with r²SCAN at 0 K, and by N₂ at 1000 K and 1 bar, with free energies from CODATA and the NIST-JANAF tables. Any lower form of its own formula is ignored. These energies put the crystal 51 meV per atom above its competing phases of other formulas, so it is taken as level with them, which narrows the chemical potentials' range or fixes them. No growth is in equilibrium with so unstable a crystal. Its own atoms' chemical potentials are on average 0.05 eV higher than those that are used, and one element's may be many times that, which could shift a limit either way.", "p-type limit: not settled, since the whole cell rearranged around the CN₂ vacancy (2+) and one form of Li on N (2+), which might pin first. The structures that did settle put it at 1.11 eV or more, counted from the valence-band top into the gap. With the Fermi level at that value, the N vacancy (+) costs nothing. This is with chemical potentials, counted from the elements at 0 K, of −0.36 eV for Cs, −0.86 eV for Li, −0.04 eV for C and −1.03 eV for N, in equilibrium with N₂ gas at 1000 K and 1 bar, solid Cs₂CN₂ from the Materials Project, solid Li₂CN₂ from the Materials Project and solid CsC₈ from the Materials Project.", "In that growth, with the Fermi level at the valence-band top, the formation energies, in the order in which the donors would pin it, are −1.11 eV for the N vacancy (+), −1.93 eV for Li on N (2+), −0.51 eV for interstitial Li (+), −0.84 eV for Cs on N (2+), 0.55 eV for Li on N (+, spin 1/2), 0.84 eV for N on C (+), 1.06 eV for interstitial Cs (+), 3.51 eV for interstitial N (3+), 2.97 eV for interstitial N (2+, spin 1/2), 1.80 eV for Cs on N (+, spin 1/2), 1.87 eV for interstitial N (+), 5.11 eV for N on Li (2+) and 5.07 eV for N on Li (+, spin 1/2). Where a defect costs more at a greater charge, by these energies it never takes that charge with the Fermi level in the gap. For interstitial C (4+) and N on Cs (2+) there is only a rough estimate from PBEsol, by which each would pin the Fermi level later. Around the N vacancy (+), its nearest C (at first 1.23 Å away) moves about 0.2 Å outwards.", "n-type limit: 1.09 eV, counted from the conduction-band bottom into the gap. With the Fermi level there, the Cs vacancy (−) costs nothing. This is with chemical potentials, counted from the elements at 0 K, of 0.00 eV for Cs, −0.50 eV for Li, −0.77 eV for C and −1.03 eV for N, in equilibrium with elemental Cs, N₂ gas at 1000 K and 1 bar, solid Cs₂CN₂ from the Materials Project and solid Li₂CN₂ from the Materials Project.", "In that growth, with the Fermi level at the conduction-band bottom, the formation energies, in the order in which the acceptors would pin it, are −1.09 eV for the Cs vacancy (−), −0.48 eV for the Li vacancy (−), 0.43 eV for N on Cs (4−), 0.50 eV for N on Cs (3−, spin 1/2), 2.40 eV for the C vacancy (4−), 2.35 eV for the C vacancy (3−, spin 1/2), 1.60 eV for N on Cs (2−), 2.76 eV for interstitial N (3−), 3.12 eV for the N vacancy (3−, spin 1), 1.12 eV for C on N (−), 2.31 eV for the N vacancy (2−, spin 1/2), 2.32 eV for N on Li (2−), 2.46 eV for interstitial N (2−, spin 1/2), 3.55 eV for Li on N (2−), 1.86 eV for the N vacancy (−), 2.18 eV for interstitial N (−), 3.10 eV for Li on N (−, spin 1/2) and 3.57 eV for N on Li (−, spin 1/2). Where a defect costs more at a greater charge, by these energies it never takes that charge with the Fermi level in the gap. For a lower form of interstitial N (3−), N on Li (4−), Cs on N (2−), a lower form of Li on N (2−) and Li on N (4−) there is only a rough estimate from PBEsol, by which each would pin the Fermi level later. Around the Cs vacancy (−), its 8 nearest N (at first 3.12 to 3.59 Å away) move about 0.05 Å outwards, its 2 nearest C (at first 3.13 Å away) move by under 0.05 Å on average, its 4 nearest Li (at first 3.32 to 3.55 Å away) move about 0.05 Å inwards, and its 2 nearest Cs (at first 3.75 Å away) move about 0.5 Å inwards.", "HSE06 often falls short in a gap this wide. DD-RSH-CAM, a hybrid whose exact exchange follows the crystal's screening in r²SCAN, puts the band edges 5.5 eV apart, by our DFT code and without spin–orbit coupling. With its edges in place of HSE06's, the same defects would give an n-type limit of 1.65 eV. In our tests on four oxides and nitrides, published n-type limits lay within about 0.2 eV of DD-RSH-CAM's, and three p-type ones between the two hybrids'.", "The N vacancy (3+), the N vacancy (2+), N on Cs (4+), N on Cs (3+), N on Li (4+), N on Li (3+), Cs on N (4+), Cs on N (3+), Li on N (4+), Li on N (3+) and N on Cs (−) are left out, since each doesn't hold that charge here, and takes electrons from the valence band or from distant atoms. Cs on N (4−) is left out, since it doesn't hold that charge here, and gives electrons to the conduction band or to distant atoms. Whether a defect holds a charge was tested only in PBEsol or r²SCAN, so a state that is left out might be held with the Fermi level between r²SCAN's band edge and HSE06's. A hole or an electron in a wide orbital that is made of a band's own states is taken to move with that band's edge from r²SCAN to HSE06. The formation energies above include that change, which is 0.27 eV for the N vacancy (3−, spin 1) and 0.13 eV for the N vacancy (2−, spin 1/2)."]}, "run_times": {"this_property": ["Our DFT code, r²SCAN single point (10 atoms, 60 k-points): 9 s on 4 vCPUs (Intel Xeon).", "Our DFT code, HSE06 single point with band energies (10 atoms, 36 k-points, bands at 5 k-points): 46 s on 16 vCPUs (Intel Xeon).", "Our DFT code, r²SCAN single point with band energies (10 atoms, 126 k-points, bands at 4 k-points): 10 s on 4 vCPUs (Intel Xeon).", "Our DFT code, r²SCAN DFPT Γ-point phonons, permittivity and Born charges with their ground state (10 atoms, 60 k-points, further k-points of its own for the field's response): 19 s on 16 vCPUs (Intel Xeon).", "pydefect, finite-size charge corrections, 116 runs: 2 to 4 s each on 4 vCPUs, summing to 5.2 min.", "Our DFT code, r²SCAN DFPT permittivity and Born charges with their ground state (10 atoms, 60 k-points, further k-points of its own for the field's response): 10 s on 16 vCPUs (Intel Xeon).", "Our DFT code, RPA@r²SCAN dielectric matrix at one q-point with its ground state (10 atoms, 4 k-points, 673 empty bands, 150 eV screening cutoff): 15 s on 16 vCPUs (Intel Xeon).", "Our DFT code, DD-RSH-CAM single point (10 atoms, 36 k-points): 22 s on 16 vCPUs (Intel Xeon).", "Our DFT code, DD-RSH-CAM's screened stand-in single point with band energies (10 atoms, 36 k-points, bands at 5 k-points): 53 s on 16 vCPUs (Intel Xeon).", "Its runs, timed or not, include those on the perfect crystal, and any on an element, but not those behind its hull of competing phases."]}}